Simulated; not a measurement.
{"formula": "Ti4CrPd3", "space_group": "P4/mmm", "property": "relaxed structure and formation energy", "method": {"name": "r²SCAN", "program": "dft", "known_error": "On magnetic metals in our tests, it missed measured formation enthalpies by 0.08 eV per atom and volumes by 2% on average. Its competing phases and elements may have used any of our builds. Put on one zero, their energies agreed within 0.13 meV per atom in nine of ten, but about one magnetic run in fifty ended in another state."}, "notes": ["A learned potential took the relaxation's first steps, and DFT finished it. No distortion of lower symmetry was looked for, except any that an order of spins or orbitals brings, so the crystal may be unstable against one.", "The hull is built from a list of measured and predicted phases of these elements, in the same method. Most of those were relaxed by a learned potential and then loosely by DFT, which in a few left the potential's cell as it was.", "In our tests the cohesive energies of 22 transition metals missed by 0.4 eV per atom on average, and a compound carries its elements' errors in proportion.", "The states at the Fermi level are averaged over about 0.1 eV.", "A label such as Ti1 counts that element's sites, in the structure's order.", "Our list of phases has no other structure of this formula, so none was compared.", "r²SCAN puts the magnetic metals Cr, Fe and Co too low in energy beside many of their compounds, so one that has been made can seem unstable, most of all where that element is among its competing phases. In our tests, the formation energies of CoSb, Co₂P, Zr₂Co, HfCo₂, FeGe, FeSi and Cr₃Si lay about 0.1 to 0.2 eV per atom above measured ones, but those of Pt's alloys with Cr or Fe (CrPt₃, FePt, FePt₃ and Fe₃Pt) lay about as far below.", "r²SCAN can give a metal moments that are too large, or that the real one lacks, and can choose the wrong order."], "caution": "Some of these results are doubtful; see the notes after them.", "structure": {"cell": {"a": 2.942, "c": 14.122}, "sites": [["Ti", "2g", 0, 0, 0.111], ["Ti", "2g", 0, 0, 0.3696], ["Cr", "1c", 0.5, 0.5, 0], ["Pd", "1d", 0.5, 0.5, 0.5], ["Pd", "2h", 0.5, 0.5, 0.2363]], "relaxed_in": "r²SCAN", "before_relaxation": {"source": "a calculated one from the Alexandria database", "space_group": "P4/mmm", "cell": {"a": 2.992, "c": 13.697}, "sites": [["Ti", "2g", 0, 0, 0.1069], ["Ti", "2g", 0, 0, 0.3678], ["Cr", "1c", 0.5, 0.5, 0], ["Pd", "1d", 0.5, 0.5, 0.5], ["Pd", "2h", 0.5, 0.5, 0.2363]]}}, "values": {"formation_energy_eV_per_atom": -0.406, "energy_above_hull_meV_per_atom": 41, "cohesive_energy_eV_per_atom": 4.72, "band_gap_eV": 0.0, "states_at_fermi_level_per_eV_per_atom": 0.68, "unenhanced_sommerfeld_coefficient_mJ_per_K2_per_mol_of_atoms": 1.61, "density_g_per_cm3": 7.65, "volume_Å3_per_atom": 15.28, "magnetic_order": "ferromagnetic", "kind_of_order_is_decided_in_this_method": false, "net_moment_μB_per_formula_unit": 2.95, "dimensions_of_bonding": 3, "is_polar": false, "nearest_neighbours_Å": {"Ti–Cr": 2.6, "Ti–Pd": 2.73}, "neighbours": {"Ti1": "4 Cr at 2.60 Å, 4 Pd at 2.73 Å and 5 Ti (4 at 2.94 and 1 at 3.13 Å)", "Ti2": "8 Pd (4 at 2.78 and 4 at 2.80 Å) and 4 Ti at 2.94 Å [cuboctahedron]", "Cr": "8 Ti at 2.60 Å and 4 Cr at 2.94 Å", "Pd1": "8 Ti at 2.78 Å and 4 Pd at 2.94 Å [cuboctahedron]", "Pd2": "8 Ti (4 at 2.73 and 4 at 2.80 Å) and 4 Pd at 2.94 Å"}, "shortest_distances_of_other_pairs_Å": {"Cr–Pd": 3.34}, "lowest_mixture_of_other_formulas": [{"formula": "Ti2Pd", "space_group": "I4/mmm", "share_of_atoms": 0.562, "formation_energy_eV_per_atom": -0.453, "structure_is_from": "the Materials Project"}, {"formula": "Ti2Pd3", "space_group": "Cmcm", "share_of_atoms": 0.312, "formation_energy_eV_per_atom": -0.616, "structure_is_from": "the Materials Project"}, {"formula": "Cr", "share_of_atoms": 0.125}], "energy_above_that_mixture_meV_per_atom": 41}, "notes_on_the_results": {"notes": ["The formation energy is relative to ω-Ti (lower in r²SCAN than its usual form), antiferromagnetic bcc Cr and fcc Pd (ferromagnetic in r²SCAN, unlike the real metal; the moments lower that metal by about 10 meV per Pd atom).", "The magnetic order is undecided, since the lowest states are too close to rank with confidence."]}, "run_times": {"relaxation_and_ground_state": ["The learned potential PET-OMat, first guess at the structure, which DFT may not use (8 atoms): 12 s on 4 vCPUs (AMD EPYC).", "r²SCAN single point, 6 runs (spin-polarised): from 17 s (8 atoms, 72 k-points) to 2.5 min (16 atoms, 196 k-points, light settings) on 4 vCPUs (AMD EPYC), summing to 6.1 min.", "r²SCAN single point, 2 runs (16 atoms, 196 k-points, spin-polarised, light settings): 27 to 34 s each on 16 vCPUs (AMD EPYC).", "r²SCAN relaxation, 7 runs (spin-polarised): from 15 s (8 atoms, 324 k-points, 6 steps) to 1.8 min (32 atoms, 84 k-points, 9 steps) on 16 vCPUs (AMD EPYC), summing to 6.0 min.", "r²SCAN single point, 14 runs: from 11 s (8 atoms, 507 k-points, light settings) to 42 s (8 atoms, 784 k-points, spin-polarised) on 4 vCPUs (AMD EPYC), summing to 5.6 min.", "r²SCAN single point, 5 runs (spin-polarised): from 23 s to 53 s (both of those: 16 atoms, 200 k-points, light settings) on 16 vCPUs (AMD EPYC), summing to 2.9 min.", "r²SCAN single point with band energies (8 atoms, 784 k-points, bands at 198 k-points, spin-polarised): 22 s on 16 vCPUs (AMD EPYC).", "Together these used 3.6 vCPU-hours."]}}